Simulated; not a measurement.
{"formula": "LaBi3Ni4O12", "space_group": "P1", "property": "band gap", "method": {"name": "HSE06, without phonons or spin–orbit coupling, but for the values that name the coupling", "program": "dft", "known_error": "In our tests on 44 magnetic insulators of 3d metals, HSE06 missed the measured gap, mostly an edge of absorption, by 0.7 eV on average, and was usually too wide."}, "notes": ["The least direct gap is taken within one spin.", "HSE06's band edges were sought on its k-mesh, at points where the ground state's bands lie at or near their edges, and where its own levels pointed to a narrower gap. So a place that symmetry doesn't fix is usually taken from those bands, and is only rough.", "That is with the moments along c, and is only an estimate, since a magnet's band edges may be other states in the two methods.", "Coordinates of k are in the reciprocal axes of the conventional cell.", "The remaining notes are on the crystal's structure and ground state.", "r²SCAN+U can choose the wrong magnetic order, or give one to a crystal that really has none."], "values": {"band_gap_eV": 1.62, "gap_type": "indirect", "valence_top_at": "near k = (−0.36, 0.48, 0.37)", "conduction_bottom_at": "near k = (0.23, 0, 0.04)", "least_direct_gap_eV": 1.77, "least_direct_gap_at": "near k = (0.42, 0.04, −0.26)", "band_gap_with_spin_orbit_eV": 1.62, "sizes_of_the_largest_moments_within_atomic_spheres_μB": {"Ni": 1.69}}, "structure": {"cell": {"a": 5.378, "b": 5.646, "c": 7.785, "alpha": 91.7, "beta": 90.21, "gamma": 90.4}, "sites": [["La", "1a", 0.0048, -0.0038, -0.0022], ["Bi", "1a", 0.0214, 0.1122, 0.4763], ["Bi", "1a", 0.4842, 0.6263, 0.4996], ["Bi", "1a", 0.5298, 0.4982, 0.959], ["Ni", "1a", 0.0098, 0.5466, 0.2459], ["Ni", "1a", 0.0154, 0.5573, 0.7394], ["Ni", "1a", 0.5161, 0.0576, 0.2469], ["Ni", "1a", 0.5224, 0.0596, 0.7411], ["O", "1a", 0.1556, 0.5835, 0.9937], ["O", "1a", 0.2071, 0.8526, 0.3026], ["O", "1a", 0.2324, 0.8354, 0.6728], ["O", "1a", 0.3235, 0.3702, 0.3286], ["O", "1a", 0.3511, 0.3811, 0.6958], ["O", "1a", 0.4337, 0.1342, 0], ["O", "1a", 0.6216, 0.9824, 0.4897], ["O", "1a", 0.6919, 0.7078, 0.1632], ["O", "1a", 0.7074, 0.756, 0.8021], ["O", "1a", 0.8093, 0.2847, 0.8188], ["O", "1a", 0.8511, 0.216, 0.224], ["O", "1a", 0.8623, 0.5294, 0.4949]], "relaxed_in": "r²SCAN+U (U = 2.4 eV on Ni)", "starting_structure": "a calculated one from the Materials Project"}, "ground_state": {"method": "r²SCAN+U", "program": "dft", "energy_above_hull_meV_per_atom": 36, "band_gap_eV": 0.94, "band_gap_with_spin_orbit_eV": 0.94, "magnetic_order": "ferrimagnetic"}, "notes_on_the_results": {"notes": ["Both edges belong to the spin of the positive moments.", "Spin–orbit coupling doesn't change the gap in r²SCAN+U on this structure, and so is taken not to change HSE06's.", "The remaining notes are on the crystal's structure and ground state.", "Its opposed Ni moments are equal, as in an antiferromagnet, and it counts as ferrimagnetic only because no symmetry relates their sites."]}, "run_times": {"this_property": ["HSE06 single point with band energies (20 atoms, 36 k-points, bands at 12 k-points, spin-polarised): 2.7 min on 16 vCPUs (AMD EPYC)."]}}